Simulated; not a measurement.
{"formula": "Cs2Er2US6", "space_group": "C2/m", "property": "electric field gradients and quadrupole couplings", "method": {"name": "r²SCAN+rVV10", "program": "our DFT code", "known_error": "In our tests on 74 crystals, none a known magnet or with a U, 83 quadrupole couplings lay typically 10% from the measured ones, but small ones can be far off, and in four salts with nearly degenerate d orbitals Fe's Mössbauer splittings were mostly 1.6 to 3 times too large."}, "notes": ["The gradients are for atoms at rest. Vzz is the tensor's principal value of largest size. A coupling is the size of eQVzz/h, for the isotope's tabulated quadrupole moment Q (Stone, IAEA, INDC(NDS)-0833, 2021). A site's number counts its element's sites in the structure's order.", "Spin–orbit coupling is left out, which can move the gradients at and beside U. In our tests it moved some heavy elements' by next to nothing, and Bi's in Bi₂Se₃ by over half.", "Any hyperfine field from the 4f moments of Er is left out.", "The remaining notes are on the crystal's structure and ground state.", "Er is calculated as trivalent, with its 4f electrons held in the core, so their moment and levels are left out. Its PAW file is pslibrary's, regenerated with an added f projector that was set by agreement with VASP.", "A partly filled 5f shell has several states in r²SCAN, and a calculation can end in one that is up to 0.1 eV per atom above the lowest, with another gap and another ranking of the magnetic orders.", "The ground state's moments on uranium are the spins alone, without the orbital moments that spin–orbit coupling brings. The real moments on uranium, and their order, may be quite different, or they may vanish.", "r²SCAN puts the filled 5f levels of uranium too high and the empty ones too low, so the real gap may be much wider than r²SCAN's.", "The ground state's values with spin–orbit coupling are our DFT code's without it, plus the changes that VASP finds in r²SCAN, since our DFT code can't add it with our PAW files that hold 4f electrons in the core.", "r²SCAN+rVV10 can choose the wrong magnetic order, or give one to a crystal that really has none."], "caution": "The crystal's structure or ground state is in some doubt; see the notes after the results.", "values": {"sites": {"Cs": {"Vzz_1e21_V_per_m2": -13.7, "asymmetry": 0.02, "isotope": "133Cs", "quadrupole_coupling_size_MHz": 1.14, "highest_NQR_line_MHz": 0.243}, "Er": {"Vzz_1e21_V_per_m2": null}, "U": {"Vzz_1e21_V_per_m2": null}, "S1": {"Vzz_1e21_V_per_m2": -0.79, "asymmetry": 0.59, "Vzz_axis": "at 15° to its shortest bond (to U)", "isotope": "33S", "quadrupole_coupling_size_MHz": 1.33, "highest_NQR_line_MHz": 0.702}, "S2": {"Vzz_1e21_V_per_m2": -0.72, "asymmetry": 0.46, "isotope": "33S", "quadrupole_coupling_size_MHz": 1.2, "highest_NQR_line_MHz": 0.622}}}, "structure": {"cell": {"a": 6.892, "b": 11.991, "c": 8.487, "beta": 106.01}, "sites": [["Cs", "4g", 0, 0.1676, 0], ["Er", "4h", 0, 0.3332, 0.5], ["U", "2c", 0, 0, 0.5], ["S", "4i", 0.2727, 0, 0.3225], ["S", "8j", 0.2262, 0.1671, 0.6778]], "relaxed_in": "r²SCAN+rVV10", "starting_structure": "a calculated one from the Alexandria database"}, "ground_state": {"method": "r²SCAN+rVV10", "program": "our DFT code", "energy_above_hull_meV_per_atom": 0, "magnetic_order_without_4f_moments": "antiferromagnetic"}, "notes_on_the_results": {"notes": ["In 10²¹ V/m², Vzz comes out as +5.01 (asymmetry 0.10) at Er. That isn't given as a value, since the 4f electrons are frozen as a round shell, which leaves out their own gradient.", "In 10²¹ V/m², Vzz comes out as +11.6 (asymmetry 0.30) at U. That isn't given as a value, since the f shell may be partly filled, and this calculation can't be relied on for which of its orbitals are filled.", "By Löwdin's projections, S1's p orbital along the axis of Vzz holds 1.56 electrons, and the two across it 1.57 each on average; S2's p orbital along the axis of Vzz holds 1.57 electrons, and the two across it 1.57 each on average. These counts move charge from anions to cations, so they compare only between sites with like neighbours, and to about 0.03 electron. In our tests an imbalance of under 0.2 electron followed the gradient poorly.", "The gradients are those of the magnetic state, whose order, uneven filling of the orbitals or slight distortion can give a site a gradient or an asymmetry that the structure's symmetry forbids. Where it makes a site's atoms differ, the largest is given. Vzz runs from −0.72 to −0.61 at S2. An NQR line leaves out the hyperfine field of that order, which would split it.", "The remaining notes are on the crystal's structure and ground state.", "In its magnetic order, a distortion strains the crystal by up to 0.3%, which is averaged out in the structure that is given."]}, "run_times": {"this_property": ["Our DFT code, r²SCAN+rVV10 single point with electric field gradients (22 atoms, 64 k-points, spin-polarised): 8.4 min on 16 vCPUs (Intel Xeon).", "Our DFT code, r²SCAN+rVV10 single point (22 atoms, 64 k-points, spin-polarised): 5.2 min on 16 vCPUs (AMD EPYC).", "Together these used 3.6 vCPU-hours."]}}